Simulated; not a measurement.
{"material": "amorphous Al₀.₈Lu₀.₂O₁.₅ on GaN", "family": "amorphous insulators on GaN and silicon carbide", "design": {"channel": "GaN", "host": "Al", "guest": "Lu", "share": 0.2, "nitrogen": 0}, "what": "one periodic stack of amorphous Al₀.₈Lu₀.₂O₁.₅ and GaN(0001), with two interfaces", "formula": "Al40Ga120Lu10H18N120O84", "method": "Quenched from the melt with the learned potential PET-MAD, and partly relaxed in r²SCAN with the channel's inner planes held. The barriers use this stack's line-up, HSE06 edges for the channel, and dielectric-dependent PBE0 edges for the vibrating glass. The channel is two mirrored halves, whose backs are capped with hydrogen and face each other across a gap.", "check_against_measurements": {"summary": "Barriers for holes were compared with 18 photoemission values from three groups, mostly of simple oxides on GaN. A change of insulator within one group's values was 0.63 eV off, against 1.03 eV for predicting no change, but among the metal oxides alone it was hardly better than predicting no change. Barriers for electrons failed the same check (1.6 eV off, no better than no change), and oxynitrides, the interface's own dipole and the other properties are unchecked.", "properties": {"barrier for holes": {"bar": "missed, with an error in a change of 0.63 eV, where 0.5 was allowed and predicting no change gives 1.03", "least_change_taken_as_resolved": "0.65 eV"}}, "failed": {"barrier for electrons": "an error in a change of 1.63 eV, against a bar of 0.50 and 1.60 for predicting no change"}}, "known_limit": "Against 12 measured cases on GaN and SiC, ten of this method's conduction edges were within about 0.8 eV, as often high as low. MgO's was about 3 eV too low, and that of an oxide of Al and Ti 1.5 eV too high. So a change in the barrier for electrons between insulators was no better than predicting none.", "caveats": ["By our own rule, a cell is partly crystallised if its cations' strongest Bragg peak is over half a perfect crystal's. Glassy ones have 0.15 to 0.4 of it, and some lie between.", "The hybrid's gaps of these glasses can miss those of real films by about 2 eV either way. Silica's is 9.9 eV against a measured 8.9 (Afanas'ev and Stesmans, 2000), and MgO's barriers on GaN are 2.3 eV for holes and 0.1 for electrons, against a measured 1.2 and 2.8 (Supardan and colleagues, 2019)."], "against_photoemission": "This very pair wasn't compared. In the check's Al₂O₃ on GaN, the insulator's conduction edge over the channel's valence edge is 0.13 eV above the median of 3 series of measurements (whose values span 0.8 eV), and the barrier for holes is within 0.1 eV of the median of 2 series of measurements (whose values span 0.8 eV). This design may miss by another amount.", "quench_ps": 13.8, "partly_crystallised": false, "strongest_bragg_peak_of_the_cations": 0.175, "barriers_ev": {"electrons": 2.273, "holes": 1.47}, "r2scan_gap_at_one_k_point_ev": 2.367, "largest_force_left_ev_angstrom": 0.068, "structure_from_learned_potential": {"lattice_angstrom": [[9.567, 5.524, 0.0], [-9.567, 5.524, 0.0], [0.0, 0.0, 45.228]], "sites_fractional": [["Ga", 0.0019, 0.4952, 0.6205], ["Ga", 0.1634, 0.8287, 0.6169], ["Ga", 0.0028, 0.9972, 0.6182], ["Ga", 0.1682, 0.3284, 0.6205], ["Ga", 0.3372, 0.668, 0.6186], ["Ga", 0.3314, 0.1636, 0.6182], ["Ga", 0.5038, 0.5041, 0.6228], ["Ga", 0.6707, 0.8371, 0.6191], ["Ga", 0.4982, 0.0001, 0.6192], ["Ga", 0.6654, 0.3309, 0.6217], ["Ga", 0.8303, 0.668, 0.6193], ["Ga", 0.8349, 0.1651, 0.6212], ["N", 0.1659, 0.6619, 0.605], ["N", 0.33, 0.9963, 0.6047], ["N", 0.1668, 0.1644, 0.6047], ["N", 0.3345, 0.4978, 0.6073], ["N", 0.5036, 0.836, 0.6056], ["N", 0.5008, 0.3349, 0.6071], ["N", 0.6652, 0.6674, 0.6054], ["N", 0.8381, 0.0017, 0.6057], ["N", 0.6689, 0.1674, 0.6066], ["N", 0.8338, 0.4989, 0.6084], ["N", 0.9975, 0.8298, 0.6043], ["N", 0.0016, 0.3305, 0.6065], ["Ga", 0.1663, 0.6654, 0.5623], ["Ga", 0.3331, 0.9997, 0.562], ["Ga", 0.1666, 0.1666, 0.5622], ["Ga", 0.3339, 0.4992, 0.5635], ["Ga", 0.5007, 0.8339, 0.5626], ["Ga", 0.5007, 0.3345, 0.5635], ["Ga", 0.6659, 0.6664, 0.5627], ["Ga", 0.8339, 0.0006, 0.5627], ["Ga", 0.6675, 0.1672, 0.5633], ["Ga", 0.8335, 0.4996, 0.5636], ["Ga", 0.9993, 0.8329, 0.5618], ["Ga", 0.0002, 0.3327, 0.5632], ["N", 0.0, 0.5, 0.5488], ["N", 0.1667, 0.8333, 0.5488], ["N", 0.0, 0.0, 0.5488], ["N", 0.1667, 0.3333, 0.5488], ["N", 0.3333, 0.6667, 0.5488], ["N", 0.3333, 0.1667, 0.5488], ["N", 0.5, 0.5, 0.5488], ["N", 0.6667, 0.8333, 0.5488], ["N", 0.5, 0.0, 0.5488], ["N", 0.6667, 0.3333, 0.5488], ["N", 0.8333, 0.6667, 0.5488], ["N", 0.8333, 0.1667, 0.5488], ["Ga", 0.0, 0.5, 0.5055], ["Ga", 0.1667, 0.8333, 0.5055], ["Ga", 0.0, 0.0, 0.5055], ["Ga", 0.1667, 0.3333, 0.5055], ["Ga", 0.3333, 0.6667, 0.5055], ["Ga", 0.3333, 0.1667, 0.5055], ["Ga", 0.5, 0.5, 0.5055], ["Ga", 0.6667, 0.8333, 0.5055], ["Ga", 0.5, 0.0, 0.5055], ["Ga", 0.6667, 0.3333, 0.5055], ["Ga", 0.8333, 0.6667, 0.5055], ["Ga", 0.8333, 0.1667, 0.5055], ["N", 0.1667, 0.6667, 0.4914], ["N", 0.3333, 1.0, 0.4914], ["N", 0.1667, 0.1667, 0.4914], ["N", 0.3333, 0.5, 0.4914], ["N", 0.5, 0.8333, 0.4914], ["N", 0.5, 0.3333, 0.4914], ["N", 0.6667, 0.6667, 0.4914], ["N", 0.8333, 1.0, 0.4914], ["N", 0.6667, 0.1667, 0.4914], ["N", 0.8333, 0.5, 0.4914], ["N", 0.0, 0.8333, 0.4914], ["N", 1.0, 0.3333, 0.4914], ["Ga", 0.1667, 0.6667, 0.4481], ["Ga", 0.3333, 1.0, 0.4481], ["Ga", 0.1667, 0.1667, 0.4481], ["Ga", 0.3333, 0.5, 0.4481], ["Ga", 0.5, 0.8333, 0.4481], ["Ga", 0.5, 0.3333, 0.4481], ["Ga", 0.6667, 0.6667, 0.4481], ["Ga", 0.8333, 1.0, 0.4481], ["Ga", 0.6667, 0.1667, 0.4481], ["Ga", 0.8333, 0.5, 0.4481], ["Ga", 0.0, 0.8333, 0.4481], ["Ga", 1.0, 0.3333, 0.4481], ["N", 0.0, 0.5, 0.4339], ["N", 0.1667, 0.8333, 0.4339], ["N", 0.0, 0.0, 0.4339], ["N", 0.1667, 0.3333, 0.4339], ["N", 0.3333, 0.6667, 0.4339], ["N", 0.3333, 0.1667, 0.4339], ["N", 0.5, 0.5, 0.4339], ["N", 0.6667, 0.8333, 0.4339], ["N", 0.5, 0.0, 0.4339], ["N", 0.6667, 0.3333, 0.4339], ["N", 0.8333, 0.6667, 0.4339], ["N", 0.8333, 0.1667, 0.4339], ["Ga", 0.0, 0.5, 0.3907], ["Ga", 0.1667, 0.8333, 0.3907], ["Ga", 0.0, 0.0, 0.3907], ["Ga", 0.1667, 0.3333, 0.3907], ["Ga", 0.3333, 0.6667, 0.3907], ["Ga", 0.3333, 0.1667, 0.3907], ["Ga", 0.5, 0.5, 0.3907], ["Ga", 0.6667, 0.8333, 0.3907], ["Ga", 0.5, 0.0, 0.3907], ["Ga", 0.6667, 0.3333, 0.3907], ["Ga", 0.8333, 0.6667, 0.3907], ["Ga", 0.8333, 0.1667, 0.3907], ["N", 0.1667, 0.6667, 0.3765], ["N", 0.3333, 1.0, 0.3765], ["N", 0.1667, 0.1667, 0.3765], ["N", 0.3333, 0.5, 0.3765], ["N", 0.5, 0.8333, 0.3765], ["N", 0.5, 0.3333, 0.3765], ["N", 0.6667, 0.6667, 0.3765], ["N", 0.8333, 1.0, 0.3765], ["N", 0.6667, 0.1667, 0.3765], ["N", 0.8333, 0.5, 0.3765], ["N", 0.0, 0.8333, 0.3765], ["N", 1.0, 0.3333, 0.3765], ["H", 0.3333, 1.0, 0.354], ["H", 0.1667, 0.1667, 0.354], ["H", 0.3333, 0.5, 0.354], ["H", 0.5, 0.8333, 0.354], ["H", 0.6667, 0.6667, 0.354], ["H", 0.6667, 0.1667, 0.354], ["H", 0.8333, 0.5, 0.354], ["H", 0.0, 0.8333, 0.354], ["H", 1.0, 0.3333, 0.354], ["Ga", 0.9978, 0.4992, 0.9987], ["Ga", 0.1678, 0.8357, 0.0033], ["Ga", 0.9928, 0.9959, 0.002], ["Ga", 0.1684, 0.3344, 0.9972], ["Ga", 0.3312, 0.6613, 0.0018], ["Ga", 0.3412, 0.1726, 0.9994], ["Ga", 0.5006, 0.5019, 0.9995], ["Ga", 0.6676, 0.8353, 0.0023], ["Ga", 0.4972, 0.9975, 0.0002], ["Ga", 0.667, 0.3364, 0.0001], ["Ga", 0.8338, 0.6658, 0.0014], ["Ga", 0.8364, 0.1679, 0.0015], ["N", 0.1646, 0.6649, 0.0138], ["N", 0.3361, 0.004, 0.0149], ["N", 0.1667, 0.1655, 0.0118], ["N", 0.3314, 0.4947, 0.0145], ["N", 0.4982, 0.8324, 0.0151], ["N", 0.5024, 0.3372, 0.015], ["N", 0.6677, 0.6681, 0.014], ["N", 0.8311, 0.0011, 0.0164], ["N", 0.666, 0.1664, 0.0126], ["N", 0.8344, 0.4998, 0.0148], ["N", 0.9984, 0.8322, 0.016], ["N", 0.0035, 0.3361, 0.0135], ["Ga", 0.1659, 0.6656, 0.0574], ["Ga", 0.3344, 0.0014, 0.0578], ["Ga", 0.1674, 0.1673, 0.0564], ["Ga", 0.333, 0.4984, 0.0573], ["Ga", 0.4997, 0.8335, 0.0579], ["Ga", 0.5004, 0.334, 0.0575], ["Ga", 0.6666, 0.6663, 0.0575], ["Ga", 0.8331, 0.0001, 0.0586], ["Ga", 0.6664, 0.1667, 0.0569], ["Ga", 0.8339, 0.4998, 0.0575], ["Ga", 0.9994, 0.833, 0.0584], ["Ga", 0.0015, 0.3344, 0.0569], ["N", 0.0, 0.5, 0.0716], ["N", 0.1667, 0.8333, 0.0716], ["N", 0.0, 0.0, 0.0716], ["N", 0.1667, 0.3333, 0.0716], ["N", 0.3333, 0.6667, 0.0716], ["N", 0.3333, 0.1667, 0.0716], ["N", 0.5, 0.5, 0.0716], ["N", 0.6667, 0.8333, 0.0716], ["N", 0.5, 0.0, 0.0716], ["N", 0.6667, 0.3333, 0.0716], ["N", 0.8333, 0.6667, 0.0716], ["N", 0.8333, 0.1667, 0.0716], ["Ga", 0.0, 0.5, 0.1148], ["Ga", 0.1667, 0.8333, 0.1148], ["Ga", 0.0, 0.0, 0.1148], ["Ga", 0.1667, 0.3333, 0.1148], ["Ga", 0.3333, 0.6667, 0.1148], ["Ga", 0.3333, 0.1667, 0.1148], ["Ga", 0.5, 0.5, 0.1148], ["Ga", 0.6667, 0.8333, 0.1148], ["Ga", 0.5, 0.0, 0.1148], ["Ga", 0.6667, 0.3333, 0.1148], ["Ga", 0.8333, 0.6667, 0.1148], ["Ga", 0.8333, 0.1667, 0.1148], ["N", 0.1667, 0.6667, 0.129], ["N", 0.3333, 1.0, 0.129], ["N", 0.1667, 0.1667, 0.129], ["N", 0.3333, 0.5, 0.129], ["N", 0.5, 0.8333, 0.129], ["N", 0.5, 0.3333, 0.129], ["N", 0.6667, 0.6667, 0.129], ["N", 0.8333, 1.0, 0.129], ["N", 0.6667, 0.1667, 0.129], ["N", 0.8333, 0.5, 0.129], ["N", 0.0, 0.8333, 0.129], ["N", 1.0, 0.3333, 0.129], ["Ga", 0.1667, 0.6667, 0.1723], ["Ga", 0.3333, 1.0, 0.1723], ["Ga", 0.1667, 0.1667, 0.1723], ["Ga", 0.3333, 0.5, 0.1723], ["Ga", 0.5, 0.8333, 0.1723], ["Ga", 0.5, 0.3333, 0.1723], ["Ga", 0.6667, 0.6667, 0.1723], ["Ga", 0.8333, 1.0, 0.1723], ["Ga", 0.6667, 0.1667, 0.1723], ["Ga", 0.8333, 0.5, 0.1723], ["Ga", 0.0, 0.8333, 0.1723], ["Ga", 1.0, 0.3333, 0.1723], ["N", 0.0, 0.5, 0.1864], ["N", 0.1667, 0.8333, 0.1864], ["N", 0.0, 0.0, 0.1864], ["N", 0.1667, 0.3333, 0.1864], ["N", 0.3333, 0.6667, 0.1864], ["N", 0.3333, 0.1667, 0.1864], ["N", 0.5, 0.5, 0.1864], ["N", 0.6667, 0.8333, 0.1864], ["N", 0.5, 0.0, 0.1864], ["N", 0.6667, 0.3333, 0.1864], ["N", 0.8333, 0.6667, 0.1864], ["N", 0.8333, 0.1667, 0.1864], ["Ga", 0.0, 0.5, 0.2297], ["Ga", 0.1667, 0.8333, 0.2297], ["Ga", 0.0, 0.0, 0.2297], ["Ga", 0.1667, 0.3333, 0.2297], ["Ga", 0.3333, 0.6667, 0.2297], ["Ga", 0.3333, 0.1667, 0.2297], ["Ga", 0.5, 0.5, 0.2297], ["Ga", 0.6667, 0.8333, 0.2297], ["Ga", 0.5, 0.0, 0.2297], ["Ga", 0.6667, 0.3333, 0.2297], ["Ga", 0.8333, 0.6667, 0.2297], ["Ga", 0.8333, 0.1667, 0.2297], ["N", 0.1667, 0.6667, 0.2438], ["N", 0.3333, 1.0, 0.2438], ["N", 0.1667, 0.1667, 0.2438], ["N", 0.3333, 0.5, 0.2438], ["N", 0.5, 0.8333, 0.2438], ["N", 0.5, 0.3333, 0.2438], ["N", 0.6667, 0.6667, 0.2438], ["N", 0.8333, 1.0, 0.2438], ["N", 0.6667, 0.1667, 0.2438], ["N", 0.8333, 0.5, 0.2438], ["N", 0.0, 0.8333, 0.2438], ["N", 1.0, 0.3333, 0.2438], ["H", 0.3333, 1.0, 0.2664], ["H", 0.1667, 0.1667, 0.2664], ["H", 0.3333, 0.5, 0.2664], ["H", 0.5, 0.8333, 0.2664], ["H", 0.6667, 0.6667, 0.2664], ["H", 0.6667, 0.1667, 0.2664], ["H", 0.8333, 0.5, 0.2664], ["H", 0.0, 0.8333, 0.2664], ["H", 1.0, 0.3333, 0.2664], ["O", 0.383, 0.522, 0.875], ["O", 0.6729, 0.0053, 0.707], ["O", 0.6375, 0.42, 0.7972], ["O", 0.3469, 0.629, 0.8324], ["O", 0.4015, 0.3449, 0.9133], ["O", 0.9817, 0.1058, 0.7012], ["Al", 0.1653, 0.1416, 0.6776], ["O", 0.969, 0.4868, 0.958], ["O", 0.6863, 0.4827, 0.9132], ["O", 0.829, 0.7051, 0.6598], ["Al", 0.7527, 0.9984, 0.8377], ["O", 0.7918, 0.855, 0.7102], ["O", 0.5822, 0.4638, 0.8543], ["O", 0.4739, 0.3044, 0.7019], ["Al", 0.0385, 0.4936, 0.9219], ["Al", 0.8337, 0.6768, 0.7342], ["Al", 0.5576, 0.5077, 0.7815], ["O", 0.8355, 0.3631, 0.7875], ["Al", 0.7996, 0.9897, 0.9422], ["O", 0.5363, 0.7024, 0.7065], ["O", 0.6774, 0.3731, 0.9601], ["O", 0.9303, 0.9385, 0.9634], ["Al", 0.217, 0.9543, 0.7971], ["O", 0.1134, 0.7772, 0.6569], ["O", 0.4805, 0.763, 0.9124], ["Al", 0.7163, 0.7901, 0.7891], ["O", 0.2845, 0.5912, 0.763], ["Al", 0.0559, 0.2314, 0.8551], ["O", 0.9594, 0.5891, 0.9099], ["O", 0.2756, 0.1321, 0.7864], ["O", 0.569, 0.1187, 0.7668], ["O", 0.0752, 0.8988, 0.9139], ["Al", 0.5323, 0.3745, 0.9399], ["O", 0.4727, 0.8525, 0.7395], ["O", 0.4816, 0.0846, 0.7119], ["O", 0.2908, 0.9471, 0.8316], ["O", 0.4484, 0.4104, 0.7521], ["Lu", 0.0238, 0.3199, 0.6904], ["O", 0.1584, 0.8675, 0.9638], ["O", 0.5587, 0.1939, 0.8278], ["O", 0.72, 0.2944, 0.8796], ["Al", 0.0105, 0.2321, 0.9371], ["Al", 0.4483, 0.9319, 0.7695], ["O", 0.1156, 0.6369, 0.7965], ["O", 0.7418, 0.101, 0.8098], ["Al", 0.8229, 0.5159, 0.9398], ["O", 0.6424, 0.854, 0.8579], ["O", 0.9775, 0.9883, 0.7614], ["Al", 0.6785, 0.7054, 0.6808], ["Lu", 0.4312, 0.4776, 0.7077], ["Al", 0.9989, 0.8368, 0.9491], ["O", 0.3952, 0.1936, 0.9595], ["O", 0.912, 0.5848, 0.7513], ["O", 0.4733, 0.9526, 0.8659], ["O", 0.0347, 0.982, 0.6593], ["Al", 0.2802, 0.6446, 0.7985], ["Al", 0.2281, 0.2529, 0.7995], ["O", 0.5808, 0.6464, 0.8078], ["O", 0.8507, 0.1596, 0.6615], ["O", 0.8662, 0.1501, 0.962], ["O", 0.6978, 0.903, 0.766], ["Lu", 0.3687, 0.5223, 0.9243], ["Al", 0.0062, 0.9846, 0.7246], ["Al", 0.6773, 0.2123, 0.7996], ["Al", 0.572, 0.8952, 0.8873], ["Al", 0.5121, 0.3316, 0.8265], ["Al", 0.6556, 0.14, 0.7284], ["O", 0.5363, 0.5453, 0.6625], ["O", 0.2189, 0.3896, 0.7145], ["Al", 0.9955, 0.8168, 0.6743], ["O", 0.3286, 0.6942, 0.6583], ["O", 0.3534, 0.6585, 0.962], ["O", 0.2074, 0.7046, 0.8626], ["O", 0.3176, 0.1482, 0.6591], ["O", 0.9853, 0.9055, 0.8627], ["Al", 0.7182, 0.4544, 0.8754], ["O", 0.1264, 0.2947, 0.7757], ["O", 0.225, 0.7355, 0.7054], ["O", 0.165, 0.2892, 0.6606], ["O", 0.5036, 0.499, 0.9593], ["O", 0.4759, 0.0146, 0.6587], ["Al", 0.3523, 0.8243, 0.8403], ["Al", 0.4684, 0.1577, 0.6767], ["Al", 0.8692, 0.3897, 0.7485], ["O", 0.1073, 0.4001, 0.8496], ["O", 0.9478, 0.0668, 0.9179], ["O", 0.0383, 0.8438, 0.8062], ["Al", 0.4226, 0.0833, 0.855], ["O", 0.9901, 0.8101, 0.7142], ["Al", 0.4717, 0.5539, 0.8404], ["O", 0.8287, 0.9197, 0.8147], ["O", 0.6546, 0.8589, 0.9613], ["O", 0.9476, 0.3117, 0.9124], ["O", 0.6386, 0.3106, 0.6628], ["Al", 0.1754, 0.4252, 0.7491], ["O", 0.0788, 0.1412, 0.8235], ["O", 0.8317, 0.2044, 0.7432], ["O", 0.7319, 0.6689, 0.7657], ["O", 0.0404, 0.4538, 0.734], ["O", 0.4097, 0.832, 0.802], ["O", 0.3919, 0.4005, 0.8118], ["Lu", 0.8978, 0.1122, 0.7761], ["Lu", 0.1429, 0.6878, 0.7478], ["Al", 0.8075, 0.0069, 0.6839], ["O", 0.1933, 0.0894, 0.7138], ["Al", 0.6576, 0.4029, 0.6966], ["O", 0.7048, 0.5742, 0.7073], ["Al", 0.2357, 0.551, 0.8668], ["O", 0.1655, 0.339, 0.9555], ["O", 0.6983, 0.0327, 0.9107], ["Al", 0.6354, 0.8507, 0.7304], ["Lu", 0.3271, 0.0115, 0.936], ["O", 0.3591, 0.0912, 0.8926], ["O", 0.2781, 0.9147, 0.7641], ["Lu", 0.0371, 0.7335, 0.8739], ["O", 0.8655, 0.5729, 0.8511], ["Al", 0.4856, 0.8164, 0.9485], ["Al", 0.3306, 0.2369, 0.8837], ["Lu", 0.8949, 0.5715, 0.8034], ["Al", 0.0342, 0.0111, 0.894], ["O", 0.4639, 0.9581, 0.9589], ["Al", 0.9929, 0.9505, 0.8256], ["O", 0.8722, 0.1335, 0.8624], ["O", 0.3624, 0.2103, 0.8473], ["Lu", 0.4435, 0.8593, 0.6922], ["O", 0.7288, 0.3333, 0.7216], ["O", 0.6925, 0.8578, 0.6598], ["O", 0.8636, 0.6708, 0.9599], ["O", 0.0338, 0.4907, 0.6621], ["Al", 0.7978, 0.2001, 0.8907], ["O", 0.1956, 0.5361, 0.9066], ["Al", 0.1653, 0.6603, 0.6714], ["Lu", 0.3756, 0.1709, 0.7418], ["O", 0.1489, 0.1858, 0.8821]]}, "structure_after_r2scan": {"lattice_angstrom": [[9.567, 5.524, 0.0], [-9.567, 5.524, 0.0], [0.0, 0.0, 45.228]], "sites_fractional": [["Ga", 0.0014, 0.4953, 0.6208], ["Ga", 0.163, 0.829, 0.6171], ["Ga", 0.0022, 0.9971, 0.6184], ["Ga", 0.1673, 0.3285, 0.6209], ["Ga", 0.3368, 0.6682, 0.6188], ["Ga", 0.3304, 0.1636, 0.6185], ["Ga", 0.5034, 0.5043, 0.6229], ["Ga", 0.6707, 0.8371, 0.6192], ["Ga", 0.4974, 0.0002, 0.6194], ["Ga", 0.6644, 0.3307, 0.6218], ["Ga", 0.83, 0.668, 0.6196], ["Ga", 0.8343, 0.1651, 0.6213], ["N", 0.1653, 0.6622, 0.6051], ["N", 0.3293, 0.9965, 0.6048], ["N", 0.166, 0.1644, 0.6048], ["N", 0.3339, 0.498, 0.6073], ["N", 0.5034, 0.8363, 0.6058], ["N", 0.5, 0.3348, 0.6071], ["N", 0.6654, 0.6676, 0.6054], ["N", 0.8379, 0.002, 0.6057], ["N", 0.6683, 0.1674, 0.6066], ["N", 0.8333, 0.4988, 0.6084], ["N", 0.9972, 0.8298, 0.6043], ["N", 0.0012, 0.331, 0.6065], ["Ga", 0.1663, 0.6655, 0.5625], ["Ga", 0.333, 0.9997, 0.5622], ["Ga", 0.1666, 0.1667, 0.5624], ["Ga", 0.3337, 0.4992, 0.5637], ["Ga", 0.5007, 0.8341, 0.5628], ["Ga", 0.5005, 0.3345, 0.5637], ["Ga", 0.666, 0.6665, 0.5629], ["Ga", 0.834, 0.0007, 0.5628], ["Ga", 0.6674, 0.1672, 0.5634], ["Ga", 0.8334, 0.4997, 0.5638], ["Ga", 0.9993, 0.833, 0.562], ["Ga", 0.0003, 0.3328, 0.5634], ["N", 0.0, 0.5, 0.5488], ["N", 0.1667, 0.8333, 0.5488], ["N", 0.0, 0.0, 0.5488], ["N", 0.1667, 0.3333, 0.5488], ["N", 0.3333, 0.6667, 0.5488], ["N", 0.3333, 0.1667, 0.5488], ["N", 0.5, 0.5, 0.5488], ["N", 0.6667, 0.8333, 0.5488], ["N", 0.5, 0.0, 0.5488], ["N", 0.6667, 0.3333, 0.5488], ["N", 0.8333, 0.6667, 0.5488], ["N", 0.8333, 0.1667, 0.5488], ["Ga", 0.0, 0.5, 0.5055], ["Ga", 0.1667, 0.8333, 0.5055], ["Ga", 0.0, 0.0, 0.5055], ["Ga", 0.1667, 0.3333, 0.5055], ["Ga", 0.3333, 0.6667, 0.5055], ["Ga", 0.3333, 0.1667, 0.5055], ["Ga", 0.5, 0.5, 0.5055], ["Ga", 0.6667, 0.8333, 0.5055], ["Ga", 0.5, 0.0, 0.5055], ["Ga", 0.6667, 0.3333, 0.5055], ["Ga", 0.8333, 0.6667, 0.5055], ["Ga", 0.8333, 0.1667, 0.5055], ["N", 0.1667, 0.6667, 0.4914], ["N", 0.3333, 1.0, 0.4914], ["N", 0.1667, 0.1667, 0.4914], ["N", 0.3333, 0.5, 0.4914], ["N", 0.5, 0.8333, 0.4914], ["N", 0.5, 0.3333, 0.4914], ["N", 0.6667, 0.6667, 0.4914], ["N", 0.8333, 1.0, 0.4914], ["N", 0.6667, 0.1667, 0.4914], ["N", 0.8333, 0.5, 0.4914], ["N", 0.0, 0.8333, 0.4914], ["N", 1.0, 0.3333, 0.4914], ["Ga", 0.1667, 0.6667, 0.4481], ["Ga", 0.3333, 1.0, 0.4481], ["Ga", 0.1667, 0.1667, 0.4481], ["Ga", 0.3333, 0.5, 0.4481], ["Ga", 0.5, 0.8333, 0.4481], ["Ga", 0.5, 0.3333, 0.4481], ["Ga", 0.6667, 0.6667, 0.4481], ["Ga", 0.8333, 1.0, 0.4481], ["Ga", 0.6667, 0.1667, 0.4481], ["Ga", 0.8333, 0.5, 0.4481], ["Ga", 0.0, 0.8333, 0.4481], ["Ga", 1.0, 0.3333, 0.4481], ["N", 0.0, 0.5, 0.4339], ["N", 0.1667, 0.8333, 0.4339], ["N", 0.0, 0.0, 0.4339], ["N", 0.1667, 0.3333, 0.4339], ["N", 0.3333, 0.6667, 0.4339], ["N", 0.3333, 0.1667, 0.4339], ["N", 0.5, 0.5, 0.4339], ["N", 0.6667, 0.8333, 0.4339], ["N", 0.5, 0.0, 0.4339], ["N", 0.6667, 0.3333, 0.4339], ["N", 0.8333, 0.6667, 0.4339], ["N", 0.8333, 0.1667, 0.4339], ["Ga", 0.0, 0.5, 0.3907], ["Ga", 0.1667, 0.8333, 0.3907], ["Ga", 0.0, 0.0, 0.3907], ["Ga", 0.1667, 0.3333, 0.3907], ["Ga", 0.3333, 0.6667, 0.3907], ["Ga", 0.3333, 0.1667, 0.3907], ["Ga", 0.5, 0.5, 0.3907], ["Ga", 0.6667, 0.8333, 0.3907], ["Ga", 0.5, 0.0, 0.3907], ["Ga", 0.6667, 0.3333, 0.3907], ["Ga", 0.8333, 0.6667, 0.3907], ["Ga", 0.8333, 0.1667, 0.3907], ["N", 0.1667, 0.6667, 0.3765], ["N", 0.3333, 1.0, 0.3765], ["N", 0.1667, 0.1667, 0.3765], ["N", 0.3333, 0.5, 0.3765], ["N", 0.5, 0.8333, 0.3765], ["N", 0.5, 0.3333, 0.3765], ["N", 0.6667, 0.6667, 0.3765], ["N", 0.8333, 1.0, 0.3765], ["N", 0.6667, 0.1667, 0.3765], ["N", 0.8333, 0.5, 0.3765], ["N", 0.0, 0.8333, 0.3765], ["N", 1.0, 0.3333, 0.3765], ["H", 0.3333, 1.0, 0.354], ["H", 0.1667, 0.1667, 0.354], ["H", 0.3333, 0.5, 0.354], ["H", 0.5, 0.8333, 0.354], ["H", 0.6667, 0.6667, 0.354], ["H", 0.6667, 0.1667, 0.354], ["H", 0.8333, 0.5, 0.354], ["H", 0.0, 0.8333, 0.354], ["H", 1.0, 0.3333, 0.354], ["Ga", 0.9974, 0.5, 0.9986], ["Ga", 0.1679, 0.8367, 0.0031], ["Ga", 0.9928, 0.9966, 0.0019], ["Ga", 0.1683, 0.3354, 0.9971], ["Ga", 0.3317, 0.6622, 0.0016], ["Ga", 0.3413, 0.1735, 0.9992], ["Ga", 0.5005, 0.5027, 0.9994], ["Ga", 0.668, 0.8366, 0.0019], ["Ga", 0.497, 0.9986, 0.0001], ["Ga", 0.667, 0.3375, 0.0], ["Ga", 0.8338, 0.6669, 0.0013], ["Ga", 0.8366, 0.169, 0.0014], ["N", 0.165, 0.6659, 0.0137], ["N", 0.3362, 0.005, 0.0149], ["N", 0.1668, 0.1664, 0.0118], ["N", 0.3316, 0.4956, 0.0145], ["N", 0.4988, 0.8337, 0.015], ["N", 0.5025, 0.338, 0.015], ["N", 0.6679, 0.6694, 0.0139], ["N", 0.8313, 0.002, 0.0163], ["N", 0.6662, 0.1675, 0.0126], ["N", 0.8345, 0.501, 0.0148], ["N", 0.9986, 0.833, 0.016], ["N", 0.0035, 0.3371, 0.0136], ["Ga", 0.1659, 0.6657, 0.0572], ["Ga", 0.3344, 0.0015, 0.0577], ["Ga", 0.1674, 0.1674, 0.0563], ["Ga", 0.3329, 0.4985, 0.0572], ["Ga", 0.4998, 0.8336, 0.0577], ["Ga", 0.5004, 0.3341, 0.0574], ["Ga", 0.6666, 0.6666, 0.0573], ["Ga", 0.8329, 0.0001, 0.0585], ["Ga", 0.6664, 0.1668, 0.0568], ["Ga", 0.8338, 0.5001, 0.0575], ["Ga", 0.9993, 0.8331, 0.0583], ["Ga", 0.0015, 0.3346, 0.0568], ["N", 0.0, 0.5, 0.0716], ["N", 0.1667, 0.8333, 0.0716], ["N", 0.0, 0.0, 0.0716], ["N", 0.1667, 0.3333, 0.0716], ["N", 0.3333, 0.6667, 0.0716], ["N", 0.3333, 0.1667, 0.0716], ["N", 0.5, 0.5, 0.0716], ["N", 0.6667, 0.8333, 0.0716], ["N", 0.5, 0.0, 0.0716], ["N", 0.6667, 0.3333, 0.0716], ["N", 0.8333, 0.6667, 0.0716], ["N", 0.8333, 0.1667, 0.0716], ["Ga", 0.0, 0.5, 0.1148], ["Ga", 0.1667, 0.8333, 0.1148], ["Ga", 0.0, 0.0, 0.1148], ["Ga", 0.1667, 0.3333, 0.1148], ["Ga", 0.3333, 0.6667, 0.1148], ["Ga", 0.3333, 0.1667, 0.1148], ["Ga", 0.5, 0.5, 0.1148], ["Ga", 0.6667, 0.8333, 0.1148], ["Ga", 0.5, 0.0, 0.1148], ["Ga", 0.6667, 0.3333, 0.1148], ["Ga", 0.8333, 0.6667, 0.1148], ["Ga", 0.8333, 0.1667, 0.1148], ["N", 0.1667, 0.6667, 0.129], ["N", 0.3333, 1.0, 0.129], ["N", 0.1667, 0.1667, 0.129], ["N", 0.3333, 0.5, 0.129], ["N", 0.5, 0.8333, 0.129], ["N", 0.5, 0.3333, 0.129], ["N", 0.6667, 0.6667, 0.129], ["N", 0.8333, 1.0, 0.129], ["N", 0.6667, 0.1667, 0.129], ["N", 0.8333, 0.5, 0.129], ["N", 0.0, 0.8333, 0.129], ["N", 1.0, 0.3333, 0.129], ["Ga", 0.1667, 0.6667, 0.1723], ["Ga", 0.3333, 1.0, 0.1723], ["Ga", 0.1667, 0.1667, 0.1723], ["Ga", 0.3333, 0.5, 0.1723], ["Ga", 0.5, 0.8333, 0.1723], ["Ga", 0.5, 0.3333, 0.1723], ["Ga", 0.6667, 0.6667, 0.1723], ["Ga", 0.8333, 1.0, 0.1723], ["Ga", 0.6667, 0.1667, 0.1723], ["Ga", 0.8333, 0.5, 0.1723], ["Ga", 0.0, 0.8333, 0.1723], ["Ga", 1.0, 0.3333, 0.1723], ["N", 0.0, 0.5, 0.1864], ["N", 0.1667, 0.8333, 0.1864], ["N", 0.0, 0.0, 0.1864], ["N", 0.1667, 0.3333, 0.1864], ["N", 0.3333, 0.6667, 0.1864], ["N", 0.3333, 0.1667, 0.1864], ["N", 0.5, 0.5, 0.1864], ["N", 0.6667, 0.8333, 0.1864], ["N", 0.5, 0.0, 0.1864], ["N", 0.6667, 0.3333, 0.1864], ["N", 0.8333, 0.6667, 0.1864], ["N", 0.8333, 0.1667, 0.1864], ["Ga", 0.0, 0.5, 0.2297], ["Ga", 0.1667, 0.8333, 0.2297], ["Ga", 0.0, 0.0, 0.2297], ["Ga", 0.1667, 0.3333, 0.2297], ["Ga", 0.3333, 0.6667, 0.2297], ["Ga", 0.3333, 0.1667, 0.2297], ["Ga", 0.5, 0.5, 0.2297], ["Ga", 0.6667, 0.8333, 0.2297], ["Ga", 0.5, 0.0, 0.2297], ["Ga", 0.6667, 0.3333, 0.2297], ["Ga", 0.8333, 0.6667, 0.2297], ["Ga", 0.8333, 0.1667, 0.2297], ["N", 0.1667, 0.6667, 0.2438], ["N", 0.3333, 1.0, 0.2438], ["N", 0.1667, 0.1667, 0.2438], ["N", 0.3333, 0.5, 0.2438], ["N", 0.5, 0.8333, 0.2438], ["N", 0.5, 0.3333, 0.2438], ["N", 0.6667, 0.6667, 0.2438], ["N", 0.8333, 1.0, 0.2438], ["N", 0.6667, 0.1667, 0.2438], ["N", 0.8333, 0.5, 0.2438], ["N", 0.0, 0.8333, 0.2438], ["N", 1.0, 0.3333, 0.2438], ["H", 0.3333, 1.0, 0.2664], ["H", 0.1667, 0.1667, 0.2664], ["H", 0.3333, 0.5, 0.2664], ["H", 0.5, 0.8333, 0.2664], ["H", 0.6667, 0.6667, 0.2664], ["H", 0.6667, 0.1667, 0.2664], ["H", 0.8333, 0.5, 0.2664], ["H", 0.0, 0.8333, 0.2664], ["H", 1.0, 0.3333, 0.2664], ["O", 0.3834, 0.5267, 0.8752], ["O", 0.6728, 0.0062, 0.7069], ["O", 0.6414, 0.4357, 0.7978], ["O", 0.3459, 0.6346, 0.8327], ["O", 0.4028, 0.3482, 0.9133], ["O", 0.9812, 0.1068, 0.701], ["Al", 0.1631, 0.1424, 0.6778], ["O", 0.9681, 0.4883, 0.958], ["O", 0.6866, 0.4847, 0.9134], ["O", 0.8297, 0.7048, 0.6599], ["Al", 0.7536, 0.9996, 0.8383], ["O", 0.7931, 0.8563, 0.7104], ["O", 0.5852, 0.4729, 0.8545], ["O", 0.4729, 0.3051, 0.702], ["Al", 0.0384, 0.497, 0.9219], ["Al", 0.8297, 0.6791, 0.7343], ["Al", 0.555, 0.5152, 0.7814], ["O", 0.8297, 0.3626, 0.7876], ["Al", 0.7981, 0.9933, 0.9417], ["O", 0.5375, 0.7041, 0.7065], ["O", 0.677, 0.3751, 0.9603], ["O", 0.9304, 0.9402, 0.9634], ["Al", 0.2173, 0.9589, 0.7971], ["O", 0.1143, 0.7792, 0.6571], ["O", 0.4773, 0.7687, 0.9121], ["Al", 0.7151, 0.7953, 0.7891], ["O", 0.2835, 0.5948, 0.7633], ["Al", 0.0566, 0.2362, 0.8552], ["O", 0.9602, 0.5939, 0.9102], ["O", 0.2768, 0.1372, 0.7866], ["O", 0.5679, 0.1181, 0.7668], ["O", 0.0748, 0.9021, 0.914], ["Al", 0.5329, 0.3772, 0.9398], ["O", 0.4729, 0.8541, 0.7396], ["O", 0.4805, 0.0846, 0.712], ["O", 0.2918, 0.9537, 0.8316], ["O", 0.4471, 0.414, 0.7521], ["Lu", 0.0196, 0.3202, 0.6914], ["O", 0.1577, 0.8677, 0.9636], ["O", 0.5593, 0.201, 0.8269], ["O", 0.7203, 0.2985, 0.8792], ["Al", 0.0097, 0.2353, 0.937], ["Al", 0.4455, 0.9322, 0.7692], ["O", 0.1111, 0.6363, 0.7964], ["O", 0.741, 0.1007, 0.8104], ["Al", 0.8227, 0.5177, 0.9398], ["O", 0.6432, 0.856, 0.8586], ["O", 0.9793, 0.992, 0.7614], ["Al", 0.6785, 0.7053, 0.681], ["Lu", 0.4287, 0.4782, 0.7077], ["Al", 0.9983, 0.8383, 0.949], ["O", 0.3938, 0.1944, 0.9594], ["O", 0.9056, 0.5853, 0.7516], ["O", 0.4779, 0.9609, 0.8651], ["O", 0.0339, 0.9822, 0.6593], ["Al", 0.2765, 0.6465, 0.7987], ["Al", 0.2297, 0.2585, 0.7996], ["O", 0.5785, 0.6541, 0.8078], ["O", 0.8499, 0.16, 0.6615], ["O", 0.8656, 0.1523, 0.9619], ["O", 0.6997, 0.9098, 0.7659], ["Lu", 0.3691, 0.5257, 0.924], ["Al", 0.0041, 0.9848, 0.7247], ["Al", 0.6756, 0.2088, 0.7996], ["Al", 0.5717, 0.9007, 0.8872], ["Al", 0.5161, 0.3413, 0.8265], ["Al", 0.6552, 0.14, 0.7285], ["O", 0.5358, 0.547, 0.6624], ["O", 0.2159, 0.3914, 0.7149], ["Al", 0.9956, 0.8177, 0.6747], ["O", 0.327, 0.6951, 0.6583], ["O", 0.3544, 0.661, 0.962], ["O", 0.2106, 0.7125, 0.8635], ["O", 0.316, 0.1496, 0.6593], ["O", 0.9863, 0.911, 0.8627], ["Al", 0.7184, 0.4588, 0.8754], ["O", 0.127, 0.2993, 0.776], ["O", 0.2228, 0.7336, 0.7059], ["O", 0.1625, 0.2901, 0.6609], ["O", 0.5038, 0.5011, 0.9594], ["O", 0.4737, 0.0156, 0.6587], ["Al", 0.3527, 0.8304, 0.8403], ["Al", 0.4665, 0.1585, 0.677], ["Al", 0.8657, 0.39, 0.7487], ["O", 0.1074, 0.4048, 0.8501], ["O", 0.948, 0.0702, 0.918], ["O", 0.0392, 0.8482, 0.8063], ["Al", 0.4248, 0.0907, 0.8545], ["O", 0.9898, 0.8094, 0.7144], ["Al", 0.472, 0.5611, 0.8405], ["O", 0.8293, 0.9221, 0.815], ["O", 0.6543, 0.8614, 0.9609], ["O", 0.947, 0.3152, 0.9125], ["O", 0.6364, 0.3115, 0.6628], ["Al", 0.1744, 0.4296, 0.7495], ["O", 0.08, 0.146, 0.8237], ["O", 0.8318, 0.2062, 0.7433], ["O", 0.7262, 0.6744, 0.7649], ["O", 0.0379, 0.4569, 0.7345], ["O", 0.4052, 0.8346, 0.8019], ["O", 0.3924, 0.4068, 0.8119], ["Lu", 0.9, 0.1159, 0.7767], ["Lu", 0.1359, 0.6909, 0.7479], ["Al", 0.8069, 0.0074, 0.6839], ["O", 0.1912, 0.0882, 0.7137], ["Al", 0.6561, 0.4035, 0.6967], ["O", 0.7037, 0.5748, 0.7071], ["Al", 0.2363, 0.5563, 0.867], ["O", 0.1646, 0.341, 0.9555], ["O", 0.6987, 0.0377, 0.9106], ["Al", 0.6354, 0.8522, 0.7307], ["Lu", 0.3252, 0.0123, 0.9354], ["O", 0.3578, 0.0936, 0.8922], ["O", 0.2769, 0.9189, 0.7638], ["Lu", 0.0384, 0.7396, 0.874], ["O", 0.8665, 0.5779, 0.8517], ["Al", 0.4849, 0.8193, 0.9483], ["Al", 0.331, 0.2409, 0.8837], ["Lu", 0.889, 0.5706, 0.8039], ["Al", 0.0351, 0.0159, 0.894], ["O", 0.4628, 0.9603, 0.959], ["Al", 0.994, 0.9549, 0.8257], ["O", 0.8732, 0.137, 0.8626], ["O", 0.3671, 0.2194, 0.8475], ["Lu", 0.4418, 0.8602, 0.6926], ["O", 0.7276, 0.3332, 0.7213], ["O", 0.6954, 0.8582, 0.6597], ["O", 0.8634, 0.6724, 0.9601], ["O", 0.032, 0.4918, 0.6623], ["Al", 0.7985, 0.2048, 0.8904], ["O", 0.1957, 0.5405, 0.9068], ["Al", 0.1642, 0.661, 0.6718], ["Lu", 0.373, 0.1711, 0.7418], ["O", 0.1496, 0.1901, 0.8822]]}, "definitions": "The barrier for holes is the channel's valence edge less the insulator's, and that for electrons is the insulator's conduction edge less the channel's. By our own rule, the glass's valence edge passes over one filled level for every 20 anions, which in oxides usually puts it 0.2 to 0.7 eV under the highest, and with nitrogen can put it further. Its conduction edge passes over up to as many empty levels that are spread over fewer than ten atoms.", "run_times": ["r²SCAN and HSE06 on the channel's crystal (4 atoms): 11 s on 16 vCPUs (Intel Xeon).", "melt, quench and vibrations of the glass with PET-MAD, 6 runs (115 atoms): 2,633 to 2,758 s each on 4 vCPUs (AMD EPYC).", "r²SCAN relaxation of the glass in the DFT code, 6 runs (115 atoms): 88 to 269 s each on 16 vCPUs (AMD EPYC).", "levels of the glass in the DFT code, once with HSE06 and twice with dielectric-dependent PBE0, 6 runs (115 atoms): 212 to 676 s each on 16 vCPUs (AMD EPYC, Intel Xeon).", "melt and quench of the insulator on the channel with PET-MAD, 10 runs (302 atoms): 816 to 1,777 s each on 16 vCPUs (AMD EPYC, Intel Xeon).", "r²SCAN relaxation of the stack in the DFT code, 10 runs (392 atoms): 327 to 624 s each on 16 vCPUs (AMD EPYC, Intel Xeon)."]}